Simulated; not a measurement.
{"formula": "CH6Br3MnP", "space_group": "P1", "property": "relaxed structure and formation energy", "method": {"name": "r²SCAN+rVV10", "program": "dft", "known_error": "On molecular and organic crystals with hydrogen in our tests, none with a Hubbard U, it put 14 formation energies 0.1 eV per atom below their measured enthalpies, and made volumes 5% too small, on average. Its competing phases and elements may have used any of our builds. Put on one zero, their energies agreed within 0.13 meV per atom in nine of ten, but about one magnetic run in fifty ended in another state."}, "notes": ["The hull is built from a list of measured and predicted phases of these elements, in the same method. Most of those were relaxed by a learned potential and then loosely by DFT, which in a few left the potential's cell as it was.", "In our tests the cohesive energies of 22 transition metals missed by 0.4 eV per atom on average, and a compound carries its elements' errors in proportion.", "The formation energy leaves out zero-point energy, which matters with so much hydrogen.", "The groups are judged by their atoms' distances, and leave out bonds to metals.", "A label such as Mn1 counts that element's sites, in the structure's order.", "Our list of phases has no other structure of this formula, so none was compared.", "Without a U, the gap in r²SCAN+rVV10 of a compound with moments on an open d shell can be several times too narrow.", "r²SCAN+rVV10 can choose the wrong magnetic order, or give one to a crystal that really has none."], "caution": "Some of these results are doubtful; see the notes after them.", "values": {"formation_energy_eV_per_atom": -0.5, "energy_above_hull_meV_per_atom": 0, "cohesive_energy_eV_per_atom": 3.26, "band_gap_eV": 3.2, "gap_is_direct": false, "least_direct_gap_eV": 3.23, "density_g_per_cm3": 2.94, "volume_Å3_per_atom": 16.16, "magnetic_order": "ferrimagnetic", "kind_of_order_is_decided_in_this_method": true, "net_moment_μB_per_formula_unit": 0.0, "covalent_groups_of_non_metals_per_formula_unit": {"CH6P": 1}, "dimensions_of_bonding": 1, "is_polar": true, "nearest_neighbours_Å": {"C–H": 1.09, "P–H": 1.39, "H–Br": 2.5, "Mn–Br": 2.64}, "neighbours": {"Mn1, Mn2, Mn3 and Mn4": "6 Br at 2.64 to 2.75 Å [MnBr₆ octahedron, angles 85 to 96°]", "C1, C2, C3 and C4": "3 H at 1.09 Å and 1 P at 1.78 Å", "P1, P2, P3 and P4": "3 H at 1.39 to 1.41 Å and 1 C at 1.78 Å", "H1, H5, H7, H8, H9, H11, H14, H15, H17, H19, H20 and H22": "1 C at 1.09 Å", "H2, H3, H4, H6, H10, H12, H13, H16, H18, H21, H23 and H24": "1 P at 1.39 to 1.41 Å", "Br1, Br3, Br6, Br8 and Br12": "1 H at 2.52 to 2.60 Å and 2 Mn at 2.65 to 2.75 Å (Mn–Br–Mn 73 to 75°)", "Br2, Br5, Br7, Br9, Br10 and Br11": "2 Mn at 2.64 to 2.71 Å (73 to 76° apart)", "Br4": "2 H at 2.50 and 2.56 Å and 2 Mn at 2.69 Å (Mn–Br–Mn 75°)"}, "shortest_distances_of_other_pairs_Å": {"Mn–Mn": 3.23}, "lowest_mixture_of_other_formulas": [{"formula": "PH4Br", "space_group": "P4/nmm", "share_of_atoms": 0.375, "formation_energy_eV_per_atom": -0.229, "structure_is_from": "the Materials Project"}, {"formula": "C4H12PBr", "space_group": "P6_3mc", "share_of_atoms": 0.375, "formation_energy_eV_per_atom": -0.288}, {"formula": "MnBr2", "space_group": "P-3m1", "share_of_atoms": 0.25, "formation_energy_eV_per_atom": -1.219, "structure_is_from": "the Materials Project"}], "energy_above_that_mixture_meV_per_atom": -1}, "structure": {"cell": {"a": 6.492, "b": 7.801, "c": 15.374, "alpha": 90.75, "beta": 85.93, "gamma": 87.45}, "sites": [["Mn", "1a", 0, 0, 0], ["Mn", "1a", 0.1252, 0.4983, 0.4997], ["Mn", "1a", 0.5002, 0.9973, 0.0007], ["Mn", "1a", 0.6274, 0.4961, 0.4999], ["C", "1a", 0.2533, 0.4796, 0.8795], ["C", "1a", 0.4301, 0.0167, 0.37], ["C", "1a", 0.7901, 0.0854, 0.7355], ["C", "1a", 0.9085, 0.5544, 0.2276], ["P", "1a", 0.2766, 0.9572, 0.2843], ["P", "1a", 0.3009, 0.5751, 0.7763], ["P", "1a", 0.7778, 0.4899, 0.1354], ["P", "1a", 0.8283, -0.0074, 0.6287], ["H", "1a", 0.1093, 0.4124, 0.8802], ["H", "1a", 0.1394, 0.6902, 0.7586], ["H", "1a", 0.3517, 0.8041, 0.2435], ["H", "1a", 0.2648, 0.0821, 0.2194], ["H", "1a", 0.2417, 0.5793, 0.9303], ["H", "1a", 0.3221, 0.45, 0.7092], ["H", "1a", 0.4252, 0.9172, 0.4192], ["H", "1a", 0.3682, 0.1382, 0.3987], ["H", "1a", 0.3806, 0.3885, 0.8908], ["H", "1a", 0.4832, 0.6644, 0.7732], ["H", "1a", 0.5886, 1.0306, 0.3435], ["H", "1a", 0.5808, 0.5719, 0.1357], ["H", "1a", 0.6574, 0.8994, 0.6092], ["H", "1a", 0.6528, 0.1714, 0.739], ["H", "1a", 0.8238, 0.513, 0.2868], ["H", "1a", 0.7496, 0.3126, 0.1361], ["H", "1a", 0.7698, 0.9836, 0.783], ["H", "1a", 0.8603, 0.1155, 0.5637], ["H", "1a", 0.9151, 0.6935, 0.2278], ["H", "1a", 0.9244, 0.1569, 0.7496], ["H", "1a", 0.8831, 0.5332, 0.057], ["H", "1a", 1.064, 0.4945, 0.2227], ["H", "1a", 1.0026, 0.8794, 0.6232], ["H", "1a", 1.0744, -0.0713, 0.3174], ["Br", "1a", 0.2259, 0.2362, 0.0762], ["Br", "1a", 0.2726, 0.0032, 0.8623], ["Br", "1a", 0.2487, 0.7655, 0.0702], ["Br", "1a", 0.3525, 0.7316, 0.5748], ["Br", "1a", 0.3997, 0.508, 0.3614], ["Br", "1a", 0.3775, 0.2606, 0.57], ["Br", "1a", 0.7447, 0.2418, 0.9446], ["Br", "1a", 0.7274, -0.0191, 0.1442], ["Br", "1a", 0.7736, 0.7658, 0.9254], ["Br", "1a", 0.8523, 0.4962, 0.6411], ["Br", "1a", 0.8733, 0.7457, 0.4429], ["Br", "1a", 0.9048, 0.2711, 0.4217]], "relaxed_in": "r²SCAN+rVV10", "before_relaxation": {"source": "a calculated one from the Alexandria database", "space_group": "P1", "cell": {"a": 6.641, "b": 8.386, "c": 15.53, "alpha": 89.94, "beta": 88.9, "gamma": 87.85}, "sites": [["Mn", "1a", 0, 0, 0], ["Mn", "1a", 0.0691, 0.5266, 0.4991], ["Mn", "1a", 0.4975, 0.9995, 0.0004], ["Mn", "1a", 0.5714, 0.529, 0.4991], ["C", "1a", 0.2511, 0.4902, 0.8758], ["C", "1a", 0.3694, 0.0349, 0.3626], ["C", "1a", 0.7702, 0.0905, 0.7175], ["C", "1a", 0.8043, 0.5675, 0.2116], ["P", "1a", 0.1687, 0.9959, 0.2911], ["P", "1a", 0.2832, 0.5896, 0.7746], ["P", "1a", 0.7566, 0.4649, 0.1134], ["P", "1a", 0.7893, 0.0002, 0.6127], ["H", "1a", 0.1123, 0.4229, 0.875], ["H", "1a", 0.12, 0.6963, 0.7596], ["H", "1a", 0.1579, 0.831, 0.2762], ["H", "1a", 0.1951, 0.0744, 0.2107], ["H", "1a", 0.2416, 0.5796, 0.9276], ["H", "1a", 0.2992, 0.4793, 0.7053], ["H", "1a", 0.3468, 0.9685, 0.4228], ["H", "1a", 0.3693, 0.1636, 0.3757], ["H", "1a", 0.3802, 0.4069, 0.8861], ["H", "1a", 0.4588, 0.678, 0.7746], ["H", "1a", 0.5127, 0.9953, 0.3317], ["H", "1a", 0.5692, 0.5175, 0.0805], ["H", "1a", 0.6194, 0.908, 0.5978], ["H", "1a", 0.6342, 0.1687, 0.7207], ["H", "1a", 0.6873, 0.5403, 0.2599], ["H", "1a", 0.7529, 0.2979, 0.1268], ["H", "1a", 0.7609, 0.9975, 0.7671], ["H", "1a", 0.8014, 0.1174, 0.5469], ["H", "1a", 0.8012, 0.6965, 0.1987], ["H", "1a", 0.9032, 0.161, 0.7282], ["H", "1a", 0.9043, 0.4973, 0.0507], ["H", "1a", 0.9523, 0.5277, 0.2356], ["H", "1a", 0.9642, 0.8996, 0.6058], ["H", "1a", 0.983, 0.0506, 0.3276], ["Br", "1a", 0.236, 0.2211, 0.0731], ["Br", "1a", 0.2542, 0.0043, 0.8653], ["Br", "1a", 0.2575, 0.7819, 0.0718], ["Br", "1a", 0.3086, 0.7524, 0.5743], ["Br", "1a", 0.3238, 0.5364, 0.3648], ["Br", "1a", 0.3284, 0.3099, 0.5702], ["Br", "1a", 0.739, 0.2259, 0.9385], ["Br", "1a", 0.7452, 0.0009, 0.1414], ["Br", "1a", 0.7617, 0.785, 0.9312], ["Br", "1a", 0.8163, 0.5292, 0.6376], ["Br", "1a", 0.8173, 0.7555, 0.435], ["Br", "1a", 0.8329, 0.3136, 0.4262]]}}, "notes_on_the_results": {"notes": ["DFT reaches this structure both by itself and after a learned potential has taken the relaxation's first steps. No distortion of lower symmetry was looked for, except any that an order of spins or orbitals brings, so the crystal may be unstable against one.", "The crystal's relaxation moved far from the starting structure.", "Through its 6 Br, each Mn shares faces with 2 Mn. That count leaves out C and P.", "The strongest bonds, judged by their lengths, form chains and separate CH₆P groups, and the shortest contact between those is H–Br at 2.50 Å. Between atoms other than H it is P–Br at 3.34 Å.", "The formation energy is relative to antiferromagnetic δ-Mn (lower in r²SCAN+rVV10 than its usual form), graphite, black P (measured enthalpies usually start from red P or else from white P, which lies higher), H₂ molecules and solid Br₂.", "Its opposed Mn moments are equal, as in an antiferromagnet, and it counts as ferrimagnetic only because no symmetry relates their sites.", "The band gap is indirect, from Γ to the zone-boundary point k = (0.5, 0, 0). Both edges of the gap belong to the spin of the positive moments. The least direct gap within one spin lies at the zone-boundary point k = (0.5, 0, 0). Here k is in the reciprocal axes of the conventional cell."]}, "run_times": {"relaxation_and_ground_state": ["The learned potential PET-OMat, first guess at the structure, which DFT may not use (48 atoms): 30 s on 4 vCPUs (AMD EPYC).", "r²SCAN+rVV10 single point, 48 runs (spin-polarised): from 11 s (48 atoms, 18 k-points, light settings) to 76 s (96 atoms, 9 k-points, light settings) on 16 vCPUs, summing to 29 min.", "r²SCAN+rVV10 relaxation, 11 runs (spin-polarised): from 21 s (48 atoms, 8 k-points, 2 steps) to 8.5 min (96 atoms, 32 k-points, 7 steps) on 16 vCPUs (Intel Xeon), summing to 36 min.", "r²SCAN+rVV10 single point with band energies, 2 runs (48 atoms, 64 k-points, spin-polarised): 2.4 min (bands at 30 k-points) and 4.2 min (bands at 60 k-points) on 16 vCPUs (Intel Xeon).", "Together these used 19 vCPU-hours."]}}